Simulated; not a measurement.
{"fragment": "SiCl", "formula": "SiCl", "covered_by": "Si*, 18 in the cell, or 15.6 a nm²", "face": "NiSi₂(111)", "about": "Part of a network of reactions for the thermal atomic layer deposition of NiSi2 on itself. The slab was cut from the crystal at rev-vdW-DF2's lattice (a = 5.437 Å), and is 10.9 Å thick, with its lowest 50% of atoms held and Si outermost. In rev-vdW-DF2 it had the lowest surface energy of 18 endings of 9 low-index faces that aren't polar, each in its smallest cell, at chemical potentials midway between those of the film's equilibria with its two neighbouring solids. In rev-vdW-DF2's tests of this slab with Cl, CO and an adatom, a finer k-mesh than the energies' moved an energy of adsorption by up to 0.02 eV (2.5%), a wider cell (where the site was the same) by 0.009 eV (1.1%), and more held layers by 0.01 eV (1.2%), where the percentages are of those energies' mean size.", "method": "Plane-wave PAW DFT in our DFT code. rev-vdW-DF2 made the structures and vibrations, from starts that learned potentials proposed, and r²SCAN+rVV10, optB88-vdW and RPBE are single points on those structures. optB88-vdW is close kin to rev-vdW-DF2, so their agreement shows little. RPBE has no dispersion, so it binds large fragments too weakly, to the slab and to each other. A star marks what is adsorbed. Energies are electronic, with no zero-point energy unless they say so. PET-MAD ran with D3 dispersion. The slab is Ni36Si72, with its lowest 54 atoms held, in a cell of 1.15 nm² by 30 Å, with a dipole correction. Its k-mesh is 2×2 shifted for structures and 3×3 shifted for energies, which are extrapolated from a Gaussian smearing of 0.2 eV. Each energy had a search for lower electronic states. rev-vdW-DF2's also tested for a magnet, and the other methods have spin only where it found one. In a bond or a structure the slab's atoms are marked (s) and the layer's (l), and z is from the slab's highest atom under the layer alone. Atoms count as bonded within 1.22 times the sum of their covalent radii plus 0.1 Å, and hollows of different stacking aren't told apart. Wavenumbers are with the slab held still, so by the reduced mass the stretch of a bond to one of its atoms is too low, by up to about half where that atom is much the lighter. The layer is held still too, so the stretch of a heavy atom's bond to one of its light atoms can be several times too low. The layer serves as the surface. Its atoms stay near their places in the lowest arrangement found in which all touch the slab, and none of the slab's moves by over about 1.8 Å. Each energy is taken against that layer alone. Whatever the equation names is added to the whole layer. Whether such a layer would form, or last at a process's temperature, isn't tested here.", "the_layer_alone_in_rev-vdW-DF2": {"copies_by_their_bonds": {"Si to 1 Ni and 3 Si": 9, "Si to 1 Si": 9}, "contacts_of_bonding_length_between_copies": {"Si–Si": 27}}, "known_errors": ["Against 9 binding energies of H, O and small molecules on Ru, Rh and Ir, derived from measurements, the mean absolute error was 0.33 eV (29% of the mean size) in rev-vdW-DF2, 0.49 (43%) in r²SCAN+rVV10, 0.33 (29%) in optB88-vdW and 0.29 (25%) in RPBE. In rev-vdW-DF2, all of them were too strong. RPBE's error is mostly that of NH₃ and two alkanes, which it binds too weakly or not at all. In rev-vdW-DF2, 7 differences between them of over 0.2 eV (0.61 on average) were 25% off, and 100% had the right sign. So rev-vdW-DF2 missed our pass mark (0.2 eV and 25%, with differences under 50% off and 85% right in sign). Trends between faces are barely tested. No measured case had a halogen, a precursor or a large ligand, or was on Mo or a compound.", "That check is of clean faces. Among spectators only two values were checked, water's binding among O on Ru and CO's barrier to burning among O on Rh (with 0.44 of a layer, against the measured 0.5), and the mean absolute error was 0.18 eV (20% of the mean size) in rev-vdW-DF2, 0.33 (37%) in r²SCAN+rVV10, 0.18 (21%) in optB88-vdW and 0.27 (30%) in RPBE. These are too few for a pass.", "A lower arrangement may exist. A fragment that is no step's reactant has seldom had such a start.", "Of 161 random states and tops on covered faces, a search twice as long from another seed found one lower by over 0.1 eV for 29 (18%), by 1.12 eV at most, and only a higher one for 25. It found one for 1 of the 2 that had none.", "In 14 random cases with no spin in the narrower cells, VASP's r²SCAN+rVV10 gave the saddles' heights over their two ends within 0.008 eV of this program's on average (1.0% of their mean size), and 0.04 eV at worst."], "search": "The learned potential PET-MAD relaxed 40 starts, and then 16 changes to the lowest. Another learned potential relaxed the lowest again, with more starts. DFT relaxed 6 of the proposed structures. The given state is from one that was taken from the path of a step.", "reaction": "SiH4(g) + HCl(g) → SiCl* + 2.5 H2(g)", "its_energy_eV": {"covered": {"rev-vdW-DF2": -0.57, "r²SCAN+rVV10": -0.36, "optB88-vdW": -0.76, "RPBE": -0.11, "range": "0.65 eV, 144% of their mean size (0.40 eV without RPBE)", "signs": "agree"}, "clean": {"rev-vdW-DF2": -0.87, "r²SCAN+rVV10": -0.8, "optB88-vdW": -0.86, "RPBE": -0.44}}, "rise_from_the_clean_face_eV": {"rev-vdW-DF2": 0.29, "r²SCAN+rVV10": 0.45, "optB88-vdW": 0.09, "RPBE": 0.33, "range": "0.36 eV, 124% of their mean size (0.36 eV without RPBE)", "signs": "agree"}, "in_rev-vdW-DF2": {"bonded": "Si to 4 Si", "bonded_on_the_clean_face": "Si to 1 Ni and 2 Si", "bonds_to_the_slab_Å": {"Si1–Si(l)": [2.4, 2.45, 2.45, 2.8]}, "own_bonds_Å": {"Si1–Cl2": 2.08}, "bader_charge_e": 0.0, "bader_charges_e": {"Si1": 0.73, "Cl2": -0.73}, "work_function_eV": {"the_layer_alone": 4.77, "with_it": 4.71}, "wavenumbers_cm-1": "55 55 165 250 267 523", "structure_Å": "Si1 0.00 0.00 4.25; Cl2 0.01 0.36 6.31; Si(l) -1.77 -1.17 3.04; Si(l) -0.01 -0.62 1.53; Si(l) -0.01 1.70 2.55; Si(l) 1.76 -1.18 3.03"}, "doubts": ["Some of these results are doubtful; see the notes after them."], "notes_on_the_results": {"doubts": ["SiCl* moves distant atoms of the slab or the layer by up to 0.75 Å, so its energy may include a change of the face itself."]}, "run_times": ["a search for a fragment's layers with the learned potential PET-MAD (129 atoms): 3,088 s on 16 vCPUs (AMD EPYC).", "anneals by molecular dynamics, and relaxations with a learned potential, and not DFT (126 atoms): 99 s on one shared H100.", "relaxations with a learned potential, and not DFT, 2 runs (126 to 128 atoms): 1 to 5 s each on one shared H100.", "rev-vdW-DF2 relaxation of a slab in our DFT code, 8 runs (126 to 128 atoms): 85 to 440 s each on 16 vCPUs (AMD EPYC, Intel Xeon).", "rev-vdW-DF2 single point on a slab in our DFT code, with a search for lower electronic states, 5 runs (126 to 128 atoms): 62 to 530 s each on 16 vCPUs (AMD EPYC, Intel Xeon).", "a search for a fragment's poses with the learned potential PET-MAD (128 atoms): 221 s on 16 vCPUs (Intel Xeon).", "r²SCAN+rVV10 single point on a slab in our DFT code, with a search for lower electronic states, 2 runs (126 to 128 atoms): 235 to 443 s each on 16 vCPUs (AMD EPYC, Intel Xeon).", "optB88-vdW single point on a slab in our DFT code, with a search for lower electronic states, 2 runs (126 to 128 atoms): 103 to 143 s each on 16 vCPUs (Intel Xeon).", "RPBE single point on a slab in our DFT code, with a search for lower electronic states, 2 runs (126 to 128 atoms): 53 to 72 s each on 16 vCPUs (AMD EPYC, Intel Xeon).", "rev-vdW-DF2 force constants of an adsorbate by finite differences in our DFT code (128 atoms): 316 s on 16 vCPUs (Intel Xeon)."]}